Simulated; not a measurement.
{"formula": "CaY2ZrO6", "space_group": "R3", "property": "surface energy and band edges", "of": {"face": "(1 0 -1 1)", "terminations": ["Ca, with O at 0.51 Å beneath it as cut", "O, with Y at 0.37 Å, O at 0.90 Å and O at 1.27 Å beneath it as cut"]}, "method": {"name": "r²SCAN on a slab", "program": "dft"}, "notes": ["The cut breaks 10.0 Ca–O (2.29 to 2.46 Å) and 10.0 Y–O (2.20 to 2.37 Å) bonds per nm², for the two new faces together.", "The slab's two sides differ, so its energy and stress are their means, and any pair of numbers is in the order of the terminations.", "The slab is bare and stoichiometric. A learned potential (PET-OMat) chose its cut.", "The remaining notes are on the crystal's structure and ground state.", "The gap in r²SCAN is typically 20 to 30% too narrow, by our tests."], "caution": "Some of these results are doubtful; see the notes after them.", "structure": {"cell": {"a": 5.707, "c": 14.949}, "sites": [["Ca", "3a", 0, 0, 0], ["Y", "3a", 0, 0, 0.2188], ["Y", "3a", 0, 0, 0.7207], ["Zr", "3a", 0, 0, 0.5086], ["O", "9b", 0.01, 0.3697, 0.7807], ["O", "9b", 0.0586, 0.6748, 0.2741]], "relaxed_in": "r²SCAN", "starting_structure": "a calculated one from the Alexandria database", "slab": {"atoms": 50, "thickness_A": 23.5, "surface_cell": {"a": 5.71, "b": 5.97, "gamma": 118.5}}}, "values": {"mean_surface_energy_J_per_m2": null, "ionisation_energy_eV": null, "electron_affinity_eV": null}, "ground_state": {"method": "r²SCAN", "program": "dft", "energy_above_hull_meV_per_atom": 43, "magnetic_order": "none"}, "notes_on_the_results": {"notes": ["As cut, the slab has an electric field inside, from a polar cut or from charge that passes between its sides, and it wasn't relaxed. Another termination of this face needn't have one. Such a field tilts a slab's levels, and makes its energy depend on its thickness. So its figures are unreliable, and none is given as a value."], "on_the_method": {"known_error": "None applies, since it gives no value."}}, "run_times": {"this_property": ["The learned potential PET-OMat, first guess at the structure, which DFT may not use (10 atoms): 9 s on 4 vCPUs (AMD EPYC).", "The learned potential PET-OMat, screening and relaxations of candidate slabs, 6 runs (at most 128 atoms): from 69 s (1 face) to 8.4 min (14 faces) on 16 vCPUs, summing to 18 min.", "r²SCAN single point, 17 runs: from 23 s (40 atoms, 12 k-points, cell with vacuum) to 4.7 min (90 atoms, 50 k-points, cell with vacuum) on 16 vCPUs, summing to 23 min.", "r²SCAN single point, 6 runs (10 atoms): from 16 s (80 k-points) to 23 s (108 k-points) on 4 vCPUs (Intel Xeon), summing to 2.0 min.", "r²SCAN relaxation in a fixed cell, 2 runs (6 k-points, cell with vacuum): 35 s (40 atoms, 6 steps) and 44 s (60 atoms, 7 steps) on 16 vCPUs (Intel Xeon).", "r²SCAN single point with band energies (60 atoms, 12 k-points, bands at 29 k-points, cell with vacuum): 41 s on 16 vCPUs (AMD EPYC).", "r²SCAN single point with band energies, 2 runs (10 atoms, bands at 1 k-point): 8 s (50 k-points) and 9 s (4×4×4 k-mesh) on 4 vCPUs (Intel Xeon).", "HSE06 single point with band energies (10 atoms, 50 k-points, bands at 6 k-points): 23 s on 16 vCPUs (Intel Xeon).", "HSE06 single point (40 atoms, 6 k-points, cell with vacuum): 38 s on 16 vCPUs (AMD EPYC).", "Together these used 12 vCPU-hours.", "These runs were for 7 cuts of its faces together."]}}